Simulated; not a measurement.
{"formula": "NdGaO3", "space_group": "Pnma", "property": "sound speeds, the Debye temperature, and rough estimates of the thermal conductivity", "method": {"name": "Christoffel's equation for sound, starting from the crystal as relaxed in vdW-DF3-opt2", "program": "VASP 6.6.1", "run_in": "vdW-DF3-opt2", "by_quantity": ["Debye temperature, longitudinal speed of sound, transverse speed of sound: vdW-DF3-opt2, from the elastic constants"], "in_general": "The elastic constants, from strained cells in the ground state's own method, give the speeds and the Debye temperature. Cahill's model gives the conductivity of a glass, and Slack's formula a rough one for the crystal, with no scattering calculated and the anharmonicity guessed from Poisson's ratio. In our test on 51 measured crystals, with r²SCAN's elastic constants, Slack's was typically off by a factor of 2.6, either way. The ground state's own program gives the stresses. Our own scripts fit the elastic constants to them, and apply the published formulas.", "caveats": ["Our PAW files hold the 4f electrons of Nd in the core, as those of a trivalent ion, so its 4f moments and levels are left out unless a method treats that shell by name."]}, "structure": {"cell": {"a": 5.561, "b": 7.744, "c": 5.438}, "sites": [["Nd", "4c", 0.05, 0.25, 0.4878], ["Ga", "4a", 0, 0, 0], ["O", "4c", 0.4799, 0.25, 0.5845], ["O", "8d", 0.208, 0.5452, 0.7085]], "relaxed_in": "vdW-DF3-opt2", "starting_structure": "a measured one from the Crystallography Open Database"}, "values": {"longitudinal_sound_speed_of_a_polycrystal_in_km/s": 6.15, "shear_sound_speed_of_a_polycrystal_in_km/s": 3.3, "Debye_mean_of_the_sound_speeds_in_km/s": 3.67, "highest_sound_speed_in_any_direction_in_km/s": 6.44, "lowest_sound_speed_in_any_direction_in_km/s": 2.94, "acoustic_impedance_of_a_polycrystal_in_MRayl": 45.7, "Debye_temperature_from_the_elastic_constants_in_K": 481, "least_lattice_thermal_conductivity_at_300_K_by_Cahill's_model_in_W/(m_K)": 1.16, "lattice_thermal_conductivity_at_300_K_by_Slack's_formula_in_W/(m_K)": 6.0}, "notes_on_the_results": {"notes": ["Sound, from the elastic constants by VASP's vdW-DF3-opt2: in a polycrystal 6.15 km/s lengthwise and 3.30 in shear, from a bulk modulus of 173 GPa, a shear modulus of 80.8 GPa and a density of 7.43 g/cm³. Its acoustic impedance is 45.7 MRayl.", "The three waves' speeds in km/s are 5.52, 3.84 and 3.12 along a; 6.09, 3.84 and 3.58 along b; 6.30, 3.58 and 3.12 along c. Over all directions they range from 2.94 to 6.44.", "Debye temperature: 481 K, from a mean speed of 3.67 km/s, which is over the single crystal's directions and weights the slowest waves most.", "Cahill's model gives 1.16 W/(m K) at 300 K for the conductivity that its lattice would have as a glass, which is roughly the least that it could have.", "Slack's formula gives 6 W/(m K) at 300 K, for 20 atoms in the primitive cell and a Grüneisen parameter of 1.76, which is only guessed from Poisson's ratio, 0.30. No scattering of phonons was calculated."]}, "run_times": {"this_calculation": ["The learned potential PET-OMat, finite-difference Hessian to precondition DFT's relaxation, 7 runs (20 atoms): 9 to 15 s each on 4 vCPUs (Intel Xeon), summing to 72 s.", "VASP, vdW-DF3-opt2 relaxation in a fixed cell for the elastic constants, 7 runs (20 atoms, 72 k-points): from 1.8 min (2 steps) to 4.2 min (3 steps) on 32 vCPUs, summing to 22 min.", "Together these used 12 vCPU-hours."]}}